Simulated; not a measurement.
{"formula": "KNbS2", "space_group": "P6_3/mmc", "property": "surface energy and band edges", "of": {"face": "(0 0 0 1)", "termination": "half a plane of K, with S at 2.35 Å beneath it as cut"}, "method": {"name": "r²SCAN on a slab, with HSE06 for the band edges that are marked so", "program": "dft", "known_error": "In our tests on ten faces, ionisation energies were on average 0.4 eV off in HSE06 and 0.8 in r²SCAN, and up to 1.1 and 1.7 too low (MgO), and seven faces' affinities 0.3 and 0.4 eV off on average, and up to 0.9 and 1.2; the surface energy is untested."}, "notes": ["The band edges are the crystal's own, and leave out the face's states in the gap.", "The cut leaves half of one plane on each side, and a face that ends in a whole plane can have very different values.", "The cut breaks 28.9 K–S (3.09 Å) bonds per nm², for the two new faces together.", "The slab is bare and stoichiometric. A learned potential (PET-OMat) chose its cut and starting positions, from which r²SCAN relaxed it, with its middle held. A reconstruction may have been missed."], "caution": "Some of these results are doubtful; see the notes after them.", "structure": {"cell": {"a": 3.463, "c": 15.542}, "sites": [["K", "2a", 0, 0, 0], ["Nb", "2b", 0, 0, 0.25], ["S", "4f", "1/3", "2/3", 0.1512]], "relaxed_in": "r²SCAN", "starting_structure": "a calculated one from the Materials Project", "slab": {"atoms": 32, "thickness_A": 31.1, "surface_cell": {"a": 3.46, "b": 6.0, "gamma": 90.0}}}, "values": {"surface_energy_J_per_m2": 0.56, "ionisation_energy_eV": 1.95, "electron_affinity_eV": 0.96, "ionisation_energy_hse06_eV": 1.93, "electron_affinity_hse06_eV": 0.65, "empty_surface_states_below_conduction_bottom_eV": 1.01, "tensile_surface_stress_averaged_over_directions_N_per_m": 0.9, "outer_atoms_move_out_from_slab_middle_A": {"K": -0.16}}, "ground_state": {"method": "r²SCAN", "program": "dft", "energy_above_hull_meV_per_atom": 0, "magnetic_order": "none"}, "notes_on_the_results": {"notes": ["Those differ slightly, which adds to the error of any difference between the runs, and can by itself fail a check.", "The remaining notes are on the crystal's structure and ground state.", "At its size, the gap in r²SCAN is typically 20 to 40% too narrow, by our tests, and can be under half the real one."]}, "run_times": {"this_property": ["The learned potential PET-OMat, first guess at the structure, which DFT may not use (8 atoms): 8 s on 4 vCPUs (AMD EPYC).", "The learned potential PET-OMat, screening and relaxations of candidate slabs, 3 runs (at most 128 atoms): from 49 s (1 face) to 5.8 min (14 faces) on 16 vCPUs (Intel Xeon), summing to 8.5 min.", "r²SCAN relaxation in a fixed cell, 9 runs (cell with vacuum): from 9 s (16 atoms, 15 k-points, 4 steps) to 56 s (48 atoms, 33 k-points, 5 steps) on 16 vCPUs (AMD EPYC), summing to 4.8 min.", "r²SCAN single point, 2 runs (16 atoms, cell with vacuum): 14 s (15 k-points) and 25 s (45 k-points) on 4 vCPUs (AMD EPYC).", "r²SCAN single point (32 atoms, 45 k-points, cell with vacuum): 28 s on 16 vCPUs (AMD EPYC).", "r²SCAN single point, 5 runs: from 12 s (16 atoms, 135 k-points) to 44 s (8 atoms, 1,408 k-points) on 4 vCPUs (AMD EPYC), summing to 2.5 min.", "r²SCAN single point, 5 runs (cell with vacuum): from 30 s (64 atoms, 10 k-points) to 65 s (48 atoms, 64 k-points) on 16 vCPUs (AMD EPYC), summing to 4.0 min.", "r²SCAN single point with band energies (32 atoms, 45 k-points, bands at 37 k-points, cell with vacuum): 43 s on 16 vCPUs (AMD EPYC).", "HSE06 single point with band energies (8 atoms, 128 k-points, bands at 5 k-points): 21 s on 16 vCPUs (AMD EPYC).", "r²SCAN single point with band energies, 2 runs (8 atoms, bands at 1 k-point): 5 s (72 k-points) and 6 s (128 k-points) on 4 vCPUs (AMD EPYC).", "HSE06 single point (16 atoms, 15 k-points, cell with vacuum): 71 s on 16 vCPUs (AMD EPYC).", "HSE06 single point, 2 runs (32 atoms, 12 k-points, cell with vacuum): 86 s to 2.1 min each on 16 vCPUs (AMD EPYC).", "Together these used 6.5 vCPU-hours.", "These runs were for 4 cuts of its faces together."]}}